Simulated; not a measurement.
{"step": "Mo((CH3)3CN)2(N(CH3)2)2* → Mo((CH3)3CN)2(N(CH3)2)* + N(CH3)2*", "covered_by": "B*, 27 in the cell, or 16.2 a nm²", "face": "Mo(321)", "about": "Part of a network of reactions for the thermal atomic layer deposition of Mo on itself. The slab was cut from the crystal at rev-vdW-DF2's lattice (a = 3.149 Å), and is 8.2 Å thick, with its lowest 45% of atoms held. It has narrow (110) terraces, between close-packed steps. In rev-vdW-DF2's tests of this slab with Cl, CO and an adatom, a finer k-mesh than the energies' moved an energy of adsorption by up to 0.02 eV (0.9%), a wider cell (where the site was the same) by 0.010 eV (0.5%), and more held layers by 0.007 eV (0.4%), where the percentages are of those energies' mean size.", "method": "Plane-wave PAW DFT in our DFT code. rev-vdW-DF2 made the structures and vibrations, from starts that learned potentials proposed, and r²SCAN+rVV10, optB88-vdW and RPBE are single points on those structures. optB88-vdW is close kin to rev-vdW-DF2, so their agreement shows little. RPBE has no dispersion, so it binds large fragments too weakly, to the slab and to each other. A star marks what is adsorbed. Energies are electronic, with no zero-point energy unless they say so. PET-MAD ran with D3 dispersion. The slab is Mo99, with its lowest 45 atoms held, in a cell of 1.67 nm² by 30 Å, with a dipole correction. Its k-mesh is 2×2 shifted for structures and 2×2 shifted for energies, which are extrapolated from a Gaussian smearing of 0.2 eV. Each energy had a search for lower electronic states. rev-vdW-DF2's also tested for a magnet, and the other methods have spin only where it found one. In a bond or a structure the slab's atoms are marked (s) and the layer's (l), and z is from the slab's highest atom under the layer alone. Atoms count as bonded within 1.22 times the sum of their covalent radii plus 0.1 Å, and hollows of different stacking aren't told apart. Wavenumbers are with the slab held still, so by the reduced mass the stretch of a bond to one of its atoms is too low, by up to about half where that atom is much the lighter. The layer is held still too, so the stretch of a heavy atom's bond to one of its light atoms can be several times too low. The layer serves as the surface. Its atoms stay near their places in the lowest arrangement found in which all touch the slab, and none of the slab's moves by over about 1.8 Å. Each energy is taken against that layer alone. Whatever the equation names is added to the whole layer. Whether such a layer would form, or last at a process's temperature, isn't tested here. Each reactant and product is at its lowest found, in a cell of its own with the whole layer.", "the_layer_alone_in_rev-vdW-DF2": {"copies_by_their_bonds": {"B to 3 Mo": 16, "B to 4 Mo": 10, "B to 1 Mo": 1}, "contacts_of_bonding_length_between_copies": {"B–B": 43}}, "search": "The learned potential PET-MAD began 18 scans and 40 guesses with the bonds half made, and refined the lowest. DFT tried 2 of its lowest paths, and a lower one may exist. Moves between sites are taken to be faster than the step.", "known_errors": ["Against 15 barriers of small molecules on Ru, Rh, Ir and NiAl, derived from measurements (three are those of functionals that match molecular beams, one of them RPBE), the mean absolute error was 0.41 eV (46% of the mean size) in rev-vdW-DF2, 0.50 (55%) in r²SCAN+rVV10, 0.35 (39%) in optB88-vdW and 0.16 (18%) in RPBE. On average rev-vdW-DF2 put the 7 from the gas 0.56 eV (77%) too low, the 5 splittings on the surface 0.29 eV (31%) too low and the 3 recombinations 0.28 eV (22%) too high. In rev-vdW-DF2, 29 differences between them of over 0.2 eV (0.87 on average) were 58% off, and 86% had the right sign. So rev-vdW-DF2 missed our pass mark (0.2 eV and 25%, with differences under 50% off and 85% right in sign). RPBE met it. Trends between faces are barely tested. No measured case had a halogen, a precursor or a large ligand, or was on Mo or a silicide.", "In all 26 whole reactions that were checked against tabulated enthalpies (of metal halides, carbonyls and RuO₄), all four methods put the way from the gaseous precursor to the film too far uphill, by a mean 1.6 to 1.9 eV a molecule (47% to 57% of the mean size). Their spread doesn't show this error, and how it's shared among the steps is unknown.", "That check is of clean faces. Among spectators only two values were checked, water's binding among O on Ru and CO's barrier to burning among O on Rh (with 0.44 of a layer, against the measured 0.5), and the mean absolute error was 0.18 eV (20% of the mean size) in rev-vdW-DF2, 0.33 (37%) in r²SCAN+rVV10, 0.18 (21%) in optB88-vdW and 0.27 (30%) in RPBE. These are too few for a pass.", "A lower arrangement may exist. A fragment that is no step's reactant has seldom had such a start.", "Of 161 random states and tops on covered faces, a search twice as long from another seed found one lower by over 0.1 eV for 29 (18%), by 1.12 eV at most, and only a higher one for 25. It found one for 1 of the 2 that had none.", "In 14 random cases with no spin in the narrower cells, VASP's r²SCAN+rVV10 gave the saddles' heights over their two ends within 0.008 eV of this program's on average (1.0% of their mean size), and 0.04 eV at worst."], "outcome": "The top is a saddle that was converged on DFT's forces, with a negative curvature along its mode. DFT relaxations from its two sides gave the structures before and after it. Those could stop at 0.05 eV/Å, so either may be a shelf and no true minimum.", "top_above_the_reactants_eV": {"covered": {"rev-vdW-DF2": 0.19, "r²SCAN+rVV10": 0.21, "optB88-vdW": 0.2, "RPBE": 0.19, "range": "0.02 eV, 10% of their mean size (0.02 eV without RPBE)"}}, "top_above_the_free_molecule_eV": {"covered": {"rev-vdW-DF2": -4.01, "r²SCAN+rVV10": -4.17, "optB88-vdW": -4.02, "RPBE": -0.47, "range": "3.70 eV, 117% of their mean size (0.16 eV without RPBE)", "signs": "agree"}}, "rates": {"about": "By transition-state theory, at kT/h over the highest in free energy of the top and the two sides, with no tunnelling, diffusion or count of equivalent paths. Where two fragments meet, a constant is per site, and is to be multiplied by both coverages. The adsorbate's atoms vibrate harmonically on a rigid slab, with imaginary modes and those under 50 cm⁻¹ raised to that, which understates the entropy of what is loosely bound. They leave out the layer's own vibrations and the entropy of its arrangements. The products apart have no energy here, so no rise to them is counted.", "°C": [200, 300, 400], "forward": {"rev-vdW-DF2_zero_point_change_to_the_top_eV": -0.03, "rev-vdW-DF2_prefactor_over_the_top_at_300_°C_per_s": "9.1e+12", "log10_rate_constant_per_s": {"rev-vdW-DF2": [11.2, 11.6, 11.8], "r²SCAN+rVV10": [11.0, 11.4, 11.7], "optB88-vdW": [11.1, 11.5, 11.7], "RPBE": [11.3, 11.6, 11.9], "range": [0.3, 0.2, 0.2], "range_without_RPBE": [0.2, 0.2, 0.1]}}, "from_the_gas": {"about": "Of an ideal gas that is trapped at every collision, and then either leaves or takes this step, on 15 sites a nm².", "collisions_per_site_and_s_at_10_Pa": [4500.0, 4100.0, 3700.0], "log10_chance_per_collision": {"rev-vdW-DF2": [0.0, 0.0, 0.0], "r²SCAN+rVV10": [0.0, 0.0, 0.0], "optB88-vdW": [0.0, 0.0, 0.0], "RPBE": [-8.1, -8.7, -9.1], "range": [8.1, 8.7, 9.1], "range_without_RPBE": [0.0, 0.0, 0.0]}}}, "in_rev-vdW-DF2": {"apart": {"Mo((CH3)3CN)2(N(CH3)2)2*": "Mo to 5 B and 1 Mo; N to 1 B (×3)"}, "along_the_path": {"before": {"eV_against_the_top_on_the_structures_mesh": -0.19, "parting_Mo1–N43_Å": 2.29, "bonded": "Mo to 5 B and 1 Mo; N to 1 B (×3)"}, "top": {"eV_against_the_top_on_the_structures_mesh": 0.0, "parting_Mo1–N43_Å": 2.73, "bonded": "Mo to 6 B and 1 Mo; N to 1 B (×3)"}, "after": {"eV_against_the_top_on_the_structures_mesh": -0.37, "parting_Mo1–N43_Å": 3.28, "bonded": "Mo to 6 B and 1 Mo; N to 1 B (×2); N to 1 B and 1 Mo"}}, "at_the_top": {"bonds_to_the_slab_Å": {"Mo1–B(l)": [2.31, 2.46, 2.5, 2.5, 2.63, 2.75], "Mo1–Mo(s)": [3.35], "N29–B(l)": [1.44], "N34–B(l)": [1.55], "N43–B(l)": [1.48]}, "own_bonds_Å": {"C2–C6": 1.54, "C6–C7": 1.54, "C6–C11": 1.54, "Mo1–N15": 1.76, "C6–N15": 1.45, "C16–C20": 1.54, "C20–C21": 1.54, "C20–C25": 1.53, "Mo1–N29": 2.05, "C20–N29": 1.5, "Mo1–N34": 2.28, "C30–N34": 1.48, "N34–C35": 1.48, "C39–N43": 1.46, "N43–C44": 1.47}, "bader_charge_e": -1.21, "bader_charges_e": {"Mo1": 1.7, "C2": 0.03, "C6": 0.38, "C7": 0.03, "C11": 0.03, "N15": -1.0, "C16": 0.02, "C20": 0.34, "C21": 0.01, "C25": 0.02, "N29": -1.46, "C30": 0.27, "N34": -1.29, "C35": 0.3, "C39": 0.32, "N43": -1.38, "C44": 0.31}, "work_function_eV": {"the_layer_alone": 5.05, "with_it": 3.51}, "wavenumbers_cm-1": "178i 45 66 71 81 93 100 119 129 136 145 153 162 169 184 187 200 205 213 217 224 242 256 263 264 274 282 293 296 300 308 313 327 341 347 351 366 373 378 410 475 487 502 517 525 557 577 582 673 784 786 892 892 897 901 914 925 930 946 963 998 1004 1006 1006 1014 1032 1064 1067 1103 1114 1116 1143 1146 1149 1176 1178 1181 1188 1205 1206 1245 1335 1336 1341 1343 1368 1369 1373 1381 1397 1399 1405 1405 1414 1416 1419 1420 1423 1426 1427 1432 1436 1438 1441 1444 1445 1450 1453 1455 1458 1469 2889 2897 2898 2905 2923 2936 2947 2950 2952 2952 2958 2959 2980 2993 2997 2999 3010 3012 3014 3014 3025 3033 3037 3039 3044 3048 3055 3056 3058 3086", "structure_Å": "Mo1 0.00 0.00 2.48; C2 1.01 -0.98 6.18; H3 1.65 -1.12 7.07; H4 0.82 -1.96 5.74; H5 0.05 -0.55 6.51; C6 1.71 -0.02 5.19; C7 3.11 -0.53 4.82; H8 3.76 -0.55 5.71; H9 3.08 -1.55 4.39; H10 3.57 0.13 4.07; C11 1.86 1.34 5.90; H12 2.29 1.18 6.90; H13 0.88 1.83 6.02; H14 2.53 2.01 5.35; N15 0.92 0.11 3.98; C16 -4.16 -0.45 3.32; H17 -3.81 -1.47 3.10; H18 -4.85 -0.50 4.17; H19 -4.73 -0.11 2.44; C20 -3.01 0.53 3.64; C21 -3.65 1.93 3.78; H22 -4.53 1.85 4.43; H23 -2.96 2.65 4.24; H24 -3.98 2.31 2.81; C25 -2.36 0.18 4.98; H26 -3.11 0.28 5.79; H27 -1.53 0.87 5.19; H28 -1.97 -0.84 5.00; N29 -2.00 0.45 2.55; C30 1.09 -2.99 3.09; H31 0.98 -4.06 2.85; H32 1.25 -2.87 4.17; H33 1.97 -2.59 2.56; N34 -0.13 -2.27 2.66; C35 -1.26 -2.83 3.43; H36 -2.20 -2.38 3.10; H37 -1.32 -3.92 3.25; H38 -1.11 -2.65 4.51; C39 -0.76 3.38 2.99; H40 -0.61 4.47 2.99; H41 -1.69 3.15 2.46; H42 -0.85 3.03 4.04; N43 0.37 2.70 2.35; C44 1.64 3.08 2.97; H45 1.50 3.16 4.06; H46 1.97 4.06 2.58; H47 2.42 2.34 2.75; Mo(s) -0.45 0.88 -0.72; B(l) -0.36 -2.37 1.13; B(l) 0.56 -1.02 0.32; B(l) -2.20 0.49 1.12; B(l) -1.15 -0.93 0.46; B(l) 1.32 0.56 0.66; B(l) 0.42 2.00 1.05"}}, "notes": ["On the clean face's lowest proposed path DFT found no saddle, as it only falls towards the products, so there is no top to compare."], "doubts": ["Some of these results are doubtful; see the notes after them."], "notes_on_the_results": {"doubts": ["In rev-vdW-DF2 1 of 3 starts of Mo((CH3)3CN)2(N(CH3)2)2* didn't stay as they were. The lowest of those became Mo((CH3)3CN)2(N(CH3)2)* + N(CH3)2*, 0.29 eV below the given state, which may be short-lived.", "In rev-vdW-DF2 3 of 7 starts of Mo((CH3)3CN)2(N(CH3)2)2* on the clean face didn't stay as they were. The lowest of those became Mo((CH3)3CN)2(N(CH3)2)* + N(CH3)2*, 1.67 eV below the given state, which may be short-lived."]}, "run_times": ["a search for a fragment's layers with the learned potential PET-MAD (139 atoms): 2,822 s on 16 vCPUs (AMD EPYC).", "anneals by molecular dynamics, and relaxations with a learned potential, and not DFT (126 atoms): 32 s on one shared H100.", "relaxations with a learned potential, and not DFT (126 atoms): 2 s on one shared H100.", "rev-vdW-DF2 relaxation of a slab in our DFT code, 5 runs (126 atoms): 224 to 648 s each on 16 vCPUs (AMD EPYC, Intel Xeon).", "rev-vdW-DF2 single point on a slab in our DFT code, with a search for lower electronic states, 4 runs (126 to 173 atoms): 75 to 2,832 s each on 16 vCPUs (AMD EPYC, Intel Xeon).", "a search for a fragment's poses with the learned potential PET-MAD (173 atoms): 2,772 s on 16 vCPUs (AMD EPYC).", "a search for a step's saddles with the learned potential PET-MAD (173 atoms): 5,432 s on 16 vCPUs (Intel Xeon).", "rev-vdW-DF2 search for a saddle and its ends in our DFT code, with the learned potential PET-MAD choosing the steps (173 atoms): 2,319 s on 16 vCPUs (Intel Xeon).", "r²SCAN+rVV10 single point on a slab in our DFT code, with a search for lower electronic states, 2 runs (126 to 173 atoms): 399 to 427 s each on 16 vCPUs (AMD EPYC).", "optB88-vdW single point on a slab in our DFT code, with a search for lower electronic states, 2 runs (126 to 173 atoms): 91 to 279 s each on 16 vCPUs (AMD EPYC, Intel Xeon).", "RPBE single point on a slab in our DFT code, with a search for lower electronic states, 2 runs (126 to 173 atoms): 105 to 165 s each on 16 vCPUs (Intel Xeon).", "rev-vdW-DF2 force constants of an adsorbate by finite differences in our DFT code, 8 runs (173 atoms): 1,544 to 4,635 s each on 16 vCPUs (AMD EPYC, Intel Xeon)."]}